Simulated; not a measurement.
{"formula": "Ag3PuBr7", "space_group": "Cm", "property": "refractive index and optical absorption", "method": {"name": "r²SCAN+rVV10 by independent particles, moved to HSE06's gap, without excitons, local fields, phonons or spin–orbit coupling", "program": "dft", "known_error": "We have no test on magnets, and in our tests on 54 other crystals with direct gaps over 1.2 eV, it missed the refractive index measured below the gap by 3% on average."}, "notes": ["Spin–orbit coupling, which is left out, splits a partly filled f shell, and may change the gap and this spectrum markedly.", "The onsets share the error of HSE06's gap. We have no test on such magnets, and in our tests on four magnetic dioxides of actinides HSE06 missed the measured gap by 0.3 eV on average.", "The remaining notes are on the crystal's structure and ground state.", "A partly filled 5f shell has several states in r²SCAN, and a calculation can end in one that is up to 0.1 eV per atom above the lowest, with another gap and another ranking of the magnetic orders.", "r²SCAN puts the filled 5f levels of plutonium too high and the empty ones too low, so the real gap may be much wider than r²SCAN's, as it was by 1.5 to 2 eV in our tests of three dioxides.", "The ground state's two gaps alone don't show whether spin–orbit coupling has inverted the bands.", "r²SCAN+rVV10 can choose the wrong magnetic order, or give one to a crystal that really has none."], "caution": "Some of these results are doubtful; see the notes after them.", "values": {"refractive_index_at_long_wavelengths": 2.23, "electronic_permittivity": 4.95, "refractive_index_at_589_nm": 2.13, "refractive_index_at_589_nm_by_polarisation": {"at 4° from c": 1.96, "along b": 2.17, "nearly perpendicular to the bc plane": 2.26}, "birefringence_at_long_wavelengths": 0.248, "birefringence_at_589_nm": 0.296, "abbe_number": null, "onset_of_direct_absorption_at_1_per_μm_eV": 1.13, "onset_above_band_gap_eV": 0.02, "onset_of_direct_absorption_at_10_per_μm_eV": 1.19, "direct_absorption_at_589_nm_per_μm": 5.7, "efficiency_of_an_ideal_solar_cell_0.5_μm_thick_by_direct_absorption_percent": 32.3}, "structure": {"cell": {"a": 11.068, "b": 9.657, "c": 6.567, "beta": 77.11}, "sites": [["Ag", "2a", 0, 0, 0], ["Ag", "4b", 0.2002, 0.2802, 0.8513], ["Pu", "2a", 0.6996, 0, 0.3634], ["Br", "2a", 0.2313, 0, 0.8319], ["Br", "2a", 0.5556, 0, 0.0701], ["Br", "2a", 0.8563, 0, 0.6448], ["Br", "4b", -0.1491, 0.2123, 0.1548], ["Br", "4b", 0.0525, 0.2924, 0.566]], "relaxed_in": "r²SCAN+rVV10", "starting_structure": "a calculated one from the Alexandria database"}, "ground_state": {"method": "r²SCAN+rVV10", "program": "dft", "energy_above_hull_meV_per_atom": 61, "magnetic_order": "antiferromagnetic"}, "notes_on_the_results": {"notes": ["Every transition is moved up by 0.88 eV, which makes the least direct gap 1.13 eV, as in HSE06. That is also its band gap, to within 0.02 eV.", "The transition across r²SCAN+rVV10's least direct gap is weak: its Kane energy 2|p|²/m is 0.01 eV, as a mean over polarisations. No transition at that point up to 3.0 eV higher has a mean Kane energy of 1 eV. But absorption is strong just above that gap, so the transition across the least direct gap doesn't describe the edge.", "Some polarisation reaches 1 per μm at 1.13 eV, and at 1.38 eV all of them do, a spread of 0.25 eV. The first polarisation lies at 4° from c and the last at 24° from a, 75° apart.", "Up to 8 eV, the mean ε₂, smoothed by 0.1 eV, has 5 peaks, of which the lowest in energy and the most prominent are 2.8 at 1.2 eV, 1.4 at 3.6 eV, 2.8 at 5.7 eV and 4.6 at 7.2 eV.", "Light of 589 nm lies above the direct gap, so the index there is the real part of a complex one, which we haven't tested and which can change fast with the wavelength. The mean index rises by 0.1383 from 656 to 486 nm, for an Abbe number of 8.1, which doesn't count, since the crystal absorbs at or near those wavelengths.", "Sunlight (AM1.5G) offers 43.9 mA/cm² above the band gap of 1.11 eV, of which a film 500 nm thick on a mirror, with no reflection at its front, absorbs 42.7. With only the radiative loss of a perfect absorber with that gap, a film's efficiency would be 32.3%. That is as uncertain as the absorption near the edge.", "The shift exceeds the gap that it corrects, so the strength of the absorption near the edge is uncertain. Where that absorption is strong, the index is uncertain too, even at long wavelengths. In a magnet one shift for all transitions is crude, and those within an ion's own shell, which colour many such crystals, are missing. With Pu, spin–orbit coupling could lower the edge by anything from almost nothing to about 1.2 eV, and no value from this spectrum is corrected for that. If p, d or f levels of Pu form a band edge, spin–orbit coupling mixes them, which can brighten a weak or forbidden transition, though not one that parity forbids, and can shrink the spread between polarisations. r²SCAN+rVV10 misplaces the f levels of Pu, so the transitions from or to them are unreliable.", "The remaining notes are on the crystal's structure and ground state.", "The crystal's relaxation moved far from the starting structure.", "The ground state's moments on plutonium are the spins alone, without the orbital moments that spin–orbit coupling brings. The real moments on plutonium, and their order, may be quite different, or they may vanish."]}, "run_times": {"this_property": ["HSE06 single point with band energies, 2 runs (22 atoms, 18 k-points, bands at 8 k-points, spin-polarised): 30 to 47 min each on 32 vCPUs (Intel Xeon).", "PBEsol+U single point, 2 runs (22 atoms, 4 k-points, spin-polarised): 50 to 61 s each on 4 vCPUs.", "PBEsol+U single point (22 atoms, 4 k-points, spin-polarised): 38 s on 16 vCPUs (AMD EPYC).", "PBEsol+U search for the lowest filling of the orbitals (22 atoms, 4 k-points, spin-polarised, light settings): 4.3 min on 4 vCPUs (Intel Xeon).", "r²SCAN+rVV10 single point with independent-particle optics, 2 runs (22 atoms, 60 k-points, spin-polarised): 3.2 min (1 k-point for the optics, 53 empty bands) and 38 min (143 empty bands, k·p interpolation between the k-points) on 16 vCPUs (Intel Xeon).", "Together these used 53 vCPU-hours."]}}